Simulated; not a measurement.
{"formula": "La2ScRhO6", "space_group": "P2_1/c", "property": "large polarons", "method": {"name": "r²SCAN, by Fröhlich's model and Feynman's solution of it, from the band masses, the Born charges and the vibrations at Γ", "program": "dft", "known_error": "In our tests on six simple semiconductors and halides, the electrons' coupling lay within 20% of the value that follows from measurements in five (listed by Devreese, arXiv:cond-mat/0004497) and was half of it in CuCl (whose measured phonon we took from memory), and holes, edges of d or f bands and compounds of Pb, Bi or Po weren't tested."}, "notes": ["Masses are in electron masses, at the polar phonons' energy from each band edge, and α is the Fröhlich coupling. The model leaves out short-range forces, which can trap a carrier whatever its α.", "Here k is in the reciprocal vectors of the cell that is given.", "The remaining notes are on the crystal's structure and ground state.", "In our tests on compounds of Rh, Ir, Pd, Pt or Au with oxygen or a halogen, the gap in r²SCAN was typically 30 to 50% narrower than HSE06's, which may itself be too wide."], "values": {"electron_frohlich_coupling": 2.46, "electron_polaron_binding_meV": 150, "electron_polaron_mass_m_e": null, "hole_frohlich_coupling": null, "hole_polaron_binding_meV": null, "hole_polaron_mass_m_e": null, "mean_longitudinal_polar_phonon_meV": 59}, "structure": {"cell": {"a": 5.618, "b": 5.716, "c": 9.741, "beta": 124.95}, "sites": [["La", "4e", 0.2611, 0.0455, 0.7507], ["Sc", "2a", 0, 0, 0], ["Rh", "2d", 0.5, 0, 0.5], ["O", "4e", 0.1636, 0.0239, 0.2518], ["O", "4e", 0.255, 0.7062, 0.0472], ["O", "4e", 0.3422, 0.2083, 0.0461]], "relaxed_in": "r²SCAN", "starting_structure": "a guess, made by putting other elements into another crystal's structure, and relaxing or resizing it with learned potentials"}, "ground_state": {"method": "r²SCAN", "program": "dft", "energy_above_hull_meV_per_atom": 0, "magnetic_order": "none"}, "notes_on_the_results": {"notes": ["ε∞ is 5.56 and ε₀ is 23.0, and 1/ε∞ − 1/ε₀, as a mean over directions, is 0.136. The longitudinal polar modes that screen most lie between 24 and 83 meV. One mean stands for them only roughly.", "Electrons, at Γ: the conductivity mass is 1.2, and α uses ⟨√m⟩² = 1.3. Summed over the polar modes, α is 2.46, and with a mean phonon of 59 meV the length √(ħ/2mω) is 7.0 Å. The polaron is bound by 150 meV, and its mass is 2.4. With the band's anisotropy, the coupling adds to the polaron's mass, to first order, as α = 3.40 would in a round band. By direction and band, the masses run from about 0.73 to 10 or more, so one mass stands for them only roughly. The band is no ellipsoid, and by a rough estimate its warping could change the polaron's mass by over a fifth. So the polaron's mass counts as no value. Another valley at the zone-boundary point k = (0.5, 0.5, −0.5), 0.09 eV further from the gap, is left out.", "Holes, at the zone-boundary point k = (0.5, 0.5, −0.5): the conductivity mass is 4.0, and α uses ⟨√m⟩² = 3.9, over 2 bands. Summed over the polar modes, α is 4.23, and with a mean phonon of 59 meV the length √(ħ/2mω) is 4.1 Å. The polaron is bound by 265 meV, and its mass is 11. The bands' mixing, which is left out, would make the polaron heavier. By direction and band, the masses run from about 1.8 to 8.5 or more, so one mass stands for them only roughly. So heavy a carrier, with so short a length, may really be a small polaron, which this model doesn't describe. The band is no ellipsoid, and by a rough estimate its warping could change the polaron's mass by over a fifth. None of these numbers for the holes counts as a value, since in r²SCAN another valley at the zone-boundary point k = (0.5, 0, 0), or a flat stretch of the band, lies within 0.05 eV of their edge, and the model leaves that out.", "Each band within 0.12 eV of an edge is calculated out to 0.4 Å⁻¹ from it, and interpolated smoothly between the calculated directions. The conductivity mass is from the carriers' mean squared speed in those bands, by Boltzmann's weights. Their kT is set to two fifths of the phonons' energy, so that a parabolic band's current would be carried at that energy.", "For the coupling and the range of masses, a band is taken as a parabola in each direction, which understates α and the polaron's mass where it flattens further out. Where it doesn't reach the phonons' energy, the parabola is fitted where it comes nearest to that, and is rough. In the coupling, a split-off band counts by its Boltzmann factor at 300 K, or is left out if it's over 0.04 eV away and flat in some direction. A polaron's mass is the conductivity mass times the factor that Feynman's whole solution gives for the ellipsoid that best fits its band."]}, "run_times": {"this_property": ["r²SCAN DFPT Γ-point phonons, permittivity and Born charges with their ground state (20 atoms, 60 k-points, further k-points of its own for the field's response): 2.1 min on 16 vCPUs (Intel Xeon).", "r²SCAN single point with band energies, 2 runs (20 atoms, 36 k-points, bands at 105 k-points): 13 to 19 s each on 16 vCPUs (Intel Xeon).", "r²SCAN single point with band energies, 4 runs (20 atoms, 36 k-points): from 18 s (bands at 10 k-points) to 24 s (bands at 20 k-points) on 4 vCPUs (Intel Xeon), summing to 87 s.", "r²SCAN single point with band energies (20 atoms, 36 k-points, bands at 169 k-points): 78 s on 4 vCPUs (Intel Xeon).", "Together these used 54 vCPU-minutes."]}}